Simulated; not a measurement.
{"formula": "NiMn5O4(BO3)2", "space_group": "Pmc2_1", "property": "band gap", "method": {"name": "HSE06, without phonons or spin–orbit coupling", "program": "dft", "known_error": "In our tests on 44 magnetic insulators of 3d metals, HSE06 missed the measured gap, mostly an edge of absorption, by 0.7 eV on average, and was usually too wide."}, "notes": ["HSE06's band edges were sought on its k-mesh, at points where the ground state's bands lie at or near their edges, and where its own levels pointed to a narrower gap. So a place that symmetry doesn't fix is usually taken from those bands, and is only rough.", "HSE06 can hold up moments and open a false gap in a compound that is really a metal, as many with one d electron or a mixed valence are.", "Coordinates of k are in the reciprocal axes of the conventional cell.", "The remaining notes are on the crystal's structure and ground state.", "r²SCAN+U can choose the wrong magnetic order, or give one to a crystal that really has none."], "caution": "The crystal's structure or ground state is in some doubt; see the notes after the results.", "values": {"band_gap_eV": 1.5, "gap_type": "indirect", "valence_top_at": "zone-boundary point k = (0, 0.5, 0)", "conduction_bottom_at": "near k = (0.33, 0.5, 0)", "least_direct_gap_eV": 1.67, "least_direct_gap_at": "zone-boundary point k = (0.5, 0.5, 0.5)", "sizes_of_the_largest_moments_within_atomic_spheres_μB": {"Mn": 4.21, "Ni": 1.71}}, "structure": {"cell": {"a": 3.023, "b": 9.395, "c": 12.841}, "sites": [["Ni", "2a", 0, 0.2521, 0], ["Mn", "2a", 0, 0.2424, 0.4466], ["Mn", "2a", 0, 0.2526, 0.7217], ["Mn", "2b", 0.5, 0.0038, 0.6044], ["Mn", "2b", 0.5, 0.2539, 0.2214], ["Mn", "2b", 0.5, 0.4894, 0.8434], ["B", "2b", 0.5, 0.0307, 0.8606], ["B", "2b", 0.5, 0.4781, 0.5824], ["O", "2a", 0, 0.1305, 0.5824], ["O", "2a", 0, 0.1329, 0.1393], ["O", "2a", 0, 0.3623, 0.8674], ["O", "2a", 0, 0.3732, 0.3038], ["O", "2b", 0.5, 0.1007, 0.767], ["O", "2b", 0.5, 0.1068, 0.9536], ["O", "2b", 0.5, 0.1173, 0.3621], ["O", "2b", 0.5, 0.3735, 0.0773], ["O", "2b", 0.5, 0.4005, 0.4912], ["O", "2b", 0.5, 0.4085, 0.6766]], "relaxed_in": "r²SCAN+U (U = 2.4 eV on Ni and 1.7 eV on Mn)", "starting_structure": "a calculated one from the Materials Project"}, "ground_state": {"method": "r²SCAN+U", "program": "dft", "energy_above_hull_meV_per_atom": 12, "band_gap_eV": 0.3, "magnetic_order": "antiferromagnetic", "kind_of_order_is_decided_in_this_method": false}, "notes_on_the_results": {"notes": ["The remaining notes are on the crystal's structure and ground state.", "Another structure of this formula, one from the Materials Project in space group Pmc2_1, which starts out like the crystal and relaxes to a lower minimum, lies 9 meV per atom below the crystal.", "The magnetic order is undecided, since the lowest states are too close to rank with confidence.", "The gap depends on the order: in r²SCAN+U and on the same k-points, another state, with a net moment of 21.0 μB per formula unit, has a gap that is 0.16 eV narrower."]}, "run_times": {"this_property": ["HSE06 single point with band energies, 2 runs (36 atoms, 24 k-points, bands at 4 k-points, spin-polarised): 2.2 to 2.4 min each on 16 vCPUs (AMD EPYC)."]}}